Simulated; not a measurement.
{"formula": "Ta2CoRh5", "space_group": "Pbam", "property": "Bader charges", "method": {"name": "r²SCAN, with Bader's analysis of the density", "program": "our DFT code", "known_error": "In our tests on over 100 crystals, our DFT code's and VASP's mean charges of an element differed by 0.01 e in the median, and by about 0.3 e at most, in perchlorates, where our DFT code's match a calculation with all the electrons."}, "notes": ["A Bader charge is not an oxidation state: in a salt it's usually smaller, and in an alloy it also counts how the atoms share the space.", "Our own script averages the atoms' charges, and gives any maximum of the density on a bond between two like atoms of a non-metal or metalloid to those atoms.", "Electrons between the atoms, as in an electride, count as an atom's unless the density has a maximum there.", "The values leave out spin–orbit coupling.", "The remaining notes are on the crystal's structure and ground state.", "r²SCAN puts the magnetic metals Cr, Fe and Co too low in energy beside many of their compounds, so one that has been made can seem unstable, most of all where that element is among its competing phases.", "r²SCAN can give a metal moments that are too large, or that the real one lacks, and can choose the wrong order."], "structure": {"cell": {"a": 5.427, "b": 10.844, "c": 3.848}, "sites": [["Ta", "4g", 0.2572, 0.1252, 0], ["Co", "2b", 0, 0, 0.5], ["Rh", "2d", 0, 0.5, 0.5], ["Rh", "4g", 0.2349, 0.8797, 0], ["Rh", "4h", 0.015, 0.2482, 0.5]], "relaxed_in": "r²SCAN", "starting_structure": "a calculated one from the Alexandria database"}, "values": {"mean_charges_e": {"Ta": 1.54, "Co": 0.05, "Rh": -0.63}, "mean_basin_volumes_Å3": {"Ta": 12.3, "Co": 11.3, "Rh": 15.5}}, "ground_state": {"method": "r²SCAN", "program": "our DFT code", "energy_above_hull_meV_per_atom": 4, "magnetic_order": "antiferromagnetic"}, "run_times": {"this_property": ["Our DFT code, r²SCAN single point with Bader charges (32 atoms, 224 k-points, spin-polarised): 7.2 min on 16 vCPUs (Intel Xeon)."]}}